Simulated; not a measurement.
{"formula": "NaLi3Si6", "space_group": "Pnma", "property": "spin–orbit splittings at the band edges", "method": {"name": "r²SCAN with spin–orbit coupling", "program": "dft", "known_error": "In our tests on 11 semiconductors with no atom heavier than tellurium, r²SCAN's split-off energies were typically 5% under the measured ones (in Carrier and Wei, arXiv:cond-mat/0403409), while its gaps are usually too narrow, and its spin splittings have had only one test against measurement (Sakano et al., arXiv:1205.3005)."}, "notes": ["The bands, and so the gap, were made self-consistent with spin–orbit coupling, with no atom moved.", "The crystal has an inversion, which with time reversal keeps every level twofold, so no band's spins are split.", "Coordinates of k are in the reciprocal axes of the conventional cell."], "caution": "The crystal's structure or ground state is in some doubt; see the notes after the results.", "values": {"r²SCAN_gap_without_the_coupling_eV": 0.27, "r²SCAN_gap_with_the_coupling_eV": 0.27, "valence_top_at": "Γ", "conduction_bottom_at": "near k = (0.1, 0.36, 0)", "valence_spin_splitting_meV": 0, "valence_spin_splitting_coefficient_α_eV_Å": 0, "conduction_spin_splitting_meV": 0, "conduction_spin_splitting_coefficient_α_eV_Å": 0}, "structure": {"cell": {"a": 17.921, "b": 3.793, "c": 10.296}, "sites": [["Na", "4c", 0.0762, 0.25, 0.2494], ["Li", "4c", 0.028, 0.25, 0.5915], ["Li", "4c", 0.1873, 0.25, 0.9365], ["Li", "4c", 0.4323, 0.25, 0.5145], ["Si", "4c", 0.0547, 0.25, 0.8334], ["Si", "4c", 0.1959, 0.25, 0.4758], ["Si", "4c", 0.2488, 0.25, 0.2576], ["Si", "4c", 0.2944, 0.25, 0.64], ["Si", "4c", 0.3822, 0.25, 0.0039], ["Si", "4c", 0.3829, 0.25, 0.2416]], "relaxed_in": "r²SCAN", "starting_structure": "a calculated one from the Materials Project"}, "ground_state": {"method": "r²SCAN", "program": "dft", "energy_above_hull_meV_per_atom": 0, "magnetic_order": "none"}, "notes_on_the_results": {"notes": ["Without the coupling, neither edge is a threefold level that lies clear of the other bands, so no split-off energy is given.", "The remaining notes are on the crystal's structure and ground state.", "In r²SCAN, a gap as narrow as this crystal's is often half the real one, or less."]}, "run_times": {"this_property": ["r²SCAN+SOC single point with band energies (40 atoms, 20 k-points, with a search for the band edges over many further k-points): 37 s on 16 vCPUs (AMD EPYC)."]}}